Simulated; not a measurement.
{"material": "amorphous La₉₀Al₁₀ oxide", "nominal_atomic_percent": {"Al": 4.0, "La": 36.0, "O": 60.0}, "how_its_cells_were_made": "The learned potential PET-MAD-S 1.6 cooled 6 melts of about 100 atoms (starting temperature 3700 to 4100 K) at 82 to 270 K/ps, with its pressure corrected to DFT's, to 45% of their starting temperature, and then to 300 K in a few ps. VASP, in r²SCAN+rVV10 without spin, then relaxed each glass's atoms and volume at 0 K. Springs kept the hot anions from pairing. So fast a quench leaves more disorder than a real glass has, and the composition may really crystallise or unmix.", "cells": 6, "density": {"method": "The volume that VASP's r²SCAN+rVV10 gave after the learned potential's quench.", "known_error": "It was 4% from the measured density (root mean square) in 45 oxide glasses and dense films.", "g_per_cm3": 5.97}, "thermal_conductivity": {"method": "Calculated by the harmonic theory of Allen and Feldman, in r²SCAN+rVV10 without spin, by our plane-wave PAW DFT code. That relaxed each cell's atoms again at its volume, to 0.003 eV/Å, and found its force constants by perturbation theory, at 500 eV and Γ. They were interpolated to 4×4×4 wavevectors, with the long-ranged forces of the Born charges. A mode's diffusivity sums its couplings to the others by the heat flux, and we gave that sum's delta function a Gaussian's standard deviation of 0.79 to 0.82 meV, which is four spacings of the lower half of the modes. The modes have Bose–Einstein statistics, and the structure is frozen at every temperature. Anharmonicity, the long free paths of sound waves, any electrons' heat and a film's interfaces are left out.", "known_error": "It usually reads low, and it failed its check on films. For about 55 bulk oxide glasses at room temperature, it gave a median 0.8 of the measured value, and 0.65 to 1.1 for eight in ten. About a quarter of those were measured as diffusivities, which we multiplied by our own heat capacities. For 19 oxide and nitride films the median was 0.8 too, but that range was 0.5 to 1.6, and it predicted the changes between one laboratory's films no better than assuming none. In–Zn and In–Ga–Zn oxides read 0.45 to 0.75, and no oxide of Hf or Zr could be checked. Other temperatures are nearly unchecked, and the cold values can be much lower still, as Si₃N₄'s was at 100 K.", "numerical_tests": "In tests on three to fourteen oxide cells each, other k-points, a higher cutoff or HSE06 moved the value at 300 K by under 2%. Twice the atoms moved Al₂O₃'s by 2%, and SiO₂'s by −1 ± 8%. VASP's force constants, with our own sum, agreed within 3% in two cells.", "cautions": ["Some of these results are doubtful; see the notes after them."], "at_300_k_w_per_m_k": 0.711, "its_standard_error_over_the_cells": 0.009, "by_cell_at_300_k_w_per_m_k": {"1": 0.708, "2": 0.719, "3": 0.741, "4": 0.706, "5": 0.671, "6": 0.722}, "thermal_diffusivity_at_300_k_mm2_per_s": 0.344, "by_temperature_w_per_m_k": {"100 K": 0.431, "150 K": 0.556, "200 K": 0.632, "250 K": 0.68, "300 K": 0.711, "400 K": 0.747, "500 K": 0.765, "600 K": 0.776}, "notes_on_the_results": {"cautions": ["In cell 3, the Bragg reflections are near or over our limit for a glass, so there may be some crystalline order.", "In cells 2 and 3, some interpolated modes away from Γ are imaginary, and are left out."]}}, "minimum_thermal_conductivity": {"method": "Cahill and Pohl's formula, for comparison, with the speeds of sound from Voigt's averages of VASP's r²SCAN+rVV10 elastic constants. For those a learned potential proposed how the ions follow a strain.", "known_error": "For about 75 oxides and nitrides, the value at 300 K was a median 1.0 times the measured one, and 0.7 to 1.6 for eight in ten. Such cells' Young's moduli average about a fifth under the measured ones, so the speeds are probably a tenth low.", "longitudinal_and_transverse_speeds_km_per_s": [4.48, 2.23], "at_300_k_w_per_m_k": 0.7, "at_high_temperature_w_per_m_k": 0.76}, "thermodynamics": {"method": "Our harmonic sums over the same r²SCAN+rVV10 modes of our DFT code, at constant volume.", "known_error": "They weren't checked against measurements. They leave out anharmonicity, expansion, the glass transition and the configurational entropy.", "heat_capacity_j_per_g_k": {"100 K": 0.179, "150 K": 0.249, "200 K": 0.296, "250 K": 0.326, "300 K": 0.347, "400 K": 0.371, "500 K": 0.384, "600 K": 0.392}, "vibrational_entropy_at_300_k_j_per_k_and_mole_of_atoms": 26.1, "zero_point_energy_mev_per_atom": 50.9}, "vibrations": {"method": "Our sums over the same harmonic r²SCAN+rVV10 modes and Allen–Feldman diffusivities of our DFT code, with the cells pooled. A participation ratio is 1 where all atoms share a mode's energy equally.", "known_error": "They weren't checked against measurements. In four cells of various glasses, VASP's wavenumbers agreed within about 5 cm⁻¹ (root mean square). So small a cell describes the lowest band poorly, and overstates a localised mode's participation ratio.", "columns": ["per cent of the modes", "their mean diffusivity in mm²/s", "per cent of the conductivity at 300 K", "their mean participation ratio at Γ", "per cent of the infrared intensity at Γ, by the Born charges of every cell"], "by_wavenumber_per_cm": {"0 to 50": [3.5, 0.699, 8.4, 0.22, 0.4], "50 to 100": [12.3, 0.498, 20.8, 0.28, 1.8], "100 to 150": [13.0, 0.418, 18.1, 0.32, 4.4], "150 to 200": [11.4, 0.31, 11.5, 0.39, 11.7], "200 to 250": [10.9, 0.258, 8.8, 0.41, 23.0], "250 to 300": [11.1, 0.293, 9.7, 0.36, 21.9], "300 to 350": [10.0, 0.297, 8.4, 0.33, 15.4], "350 to 400": [7.4, 0.267, 5.3, 0.32, 7.0], "400 to 450": [3.6, 0.203, 1.8, 0.3, 2.8], "450 to 500": [4.9, 0.286, 3.2, 0.34, 1.8], "500 to 550": [5.2, 0.285, 3.1, 0.27, 1.7], "550 to 600": [2.0, 0.152, 0.6, 0.14, 0.9], "600 to 650": [0.6, 0.078, 0.1, 0.05, 1.0], "650 to 700": [1.5, 0.048, 0.1, 0.05, 1.5], "700 to 750": [1.3, 0.068, 0.1, 0.05, 2.2], "750 to 800": [1.2, 0.07, 0.1, 0.06, 2.0], "800 to 850": [0.4, 0.035, 0.0, 0.03, 0.6], "850 to 900": [0.1, 0.025, 0.0, 0.03, 0.1]}}, "dielectric_response": {"method": "Perturbation theory in r²SCAN+rVV10 by our DFT code, on a shifted 2×2×2 mesh, with the ions' part from the harmonic modes at Γ. One soft mode can dominate that part in a cell, so these are medians over every cell.", "known_error": "These weren't themselves checked against measurements. In 356 oxide cells both constants were a median 2% above those of a method in VASP, whose static constant erred by about 25% against measured oxides. That one was 1.6 to 1.8 times too high for five of nine films with much La or Zr, and only 0.4 to 0.6 of the four highest measured constants, those of Nb₂O₅, SrTa₂O₆, LaLuO₃ and a bismuth borate.", "electronic_dielectric_constant": 4.17, "static_dielectric_constant": 26.7, "mean_born_charges_e": {"Al": 2.62, "La": 4.03, "O": -2.59}}, "notes_on_the_results": {"remarks": ["1 of the 6 melts showed Bragg peaks at first, and ended amorphous only when cooled again, faster."]}, "run_times": ["r²SCAN+rVV10 relaxation, perturbation theory with a field and Allen–Feldman sums in our DFT code, 6 runs (100 atoms): 723 to 917 s each on 16 vCPUs (AMD EPYC)."]}